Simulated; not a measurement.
{"formula": "MgHfN2", "space_group": "Pnma", "property": "dielectric response", "method": {"name": "r²SCAN perturbation theory, at 0 K", "program": "dft", "known_error": "In our tests against measurements, in r²SCAN, electronic permittivities over 5, in transition metals' compounds, were typically 16% too high (12 crystals), and static ones under 20 in those compounds were 13% off (10, mostly measured at room temperature)."}, "notes": ["The indices and the reflectance, at normal incidence, hold well below the gap and above the vibrations, and the polarisability is by Clausius and Mossotti's relation. A single permittivity is a mean over directions, and the single index and the reflectance follow from the mean electronic permittivity. The principal indices are listed lowest first, and the birefringence is their spread.", "Tensors have x along a and y in the plane of a and b, and a Born tensor is that of the atom at its site's listed position, with a row for each direction of the field. An element's sites are numbered in the structure's order.", "The listed frequencies are harmonic, at Γ and transverse, with each degenerate set given once. Stability away from Γ wasn't calculated.", "The values leave out spin–orbit coupling.", "The remaining notes are on the crystal's structure and ground state.", "The gap in r²SCAN is typically 20 to 30% too narrow, by our tests."], "caution": "Some of these results are doubtful; see the notes after them.", "values": {"static_permittivity": 19.2, "electronic_permittivity": 5.81, "ionic_permittivity": 13.3, "refractive_index": 2.41, "principal_refractive_indices": [2.323, 2.354, 2.55], "birefringence": 0.227, "reflectance_below_the_gap": 0.171, "electronic_polarisability_Å3_per_formula_unit": 7.64, "static_permittivity_tensor": [[10.6, 0, 0], [0, 36.0, 0], [0, 0, 10.9]], "electronic_permittivity_tensor": [[5.54, 0, 0], [0, 6.5, 0], [0, 0, 5.4]], "born_charges_e": [{"site": "Mg", "mean": 1.91, "tensor": [[1.77, 0, 0.19], [0, 1.96, 0], [-0.1, 0, 1.99]]}, {"site": "Hf", "mean": 4.35, "tensor": [[3.95, 0, -0.43], [0, 5.58, 0], [0.39, 0, 3.52]]}, {"site": "N1", "mean": -3.03, "tensor": [[-3.73, 0, -0.74], [0, -2.64, 0], [-1.03, 0, -2.71]]}, {"site": "N2", "mean": -3.23, "tensor": [[-2.0, 0, 0.36], [0, -4.89, 0], [0.78, 0, -2.81]]}], "infrared_active_frequencies_cm-1": [84, 129, 220, 271, 297, 301, 320, 352, 422, 438, 468, 488, 510, 540, 605, 652, 743], "permittivity_that_each_adds": [0.0, 0.05, 6.07, 0.02, 0.09, 0.0, 0.02, 3.46, 0.27, 0.16, 0.48, 0.6, 0.31, 0.99, 0.69, 0.11, 0.04], "other_optical_frequencies_cm-1": [104, 114, 142, 153, 169, 207, 214, 258, 283, 302, 330, 333, 339, 348, 372, 429, 431, 431, 438, 478, 549, 561, 584, 588, 589, 597, 612, 751], "highest_polar_longitudinal_frequency_cm-1": 774}, "structure": {"cell": {"a": 6.368, "b": 4.419, "c": 7.386}, "sites": [["Mg", "4c", 0.0783, 0.25, 0.1187], ["Hf", "4c", 0.0878, 0.25, 0.6304], ["N", "4c", 0.4157, 0.25, 0.632], ["N", "4c", 0.4206, 0.25, 0.1152]], "relaxed_in": "r²SCAN", "starting_structure": "a calculated one from the Alexandria database"}, "ground_state": {"method": "r²SCAN", "program": "dft", "energy_above_hull_meV_per_atom": 49, "magnetic_order": "none"}, "notes_on_the_results": {"notes": ["The k-mesh may be coarse for the vibrations. It wasn't refined further, since a small error in their forces would change the static permittivity by under 4%.", "Of the 13.3 that the ions add to the mean permittivity, 6.07 comes from the vibration at 220 cm⁻¹ (kinetic energy 50% N, 28% Mg and 22% Hf) and 3.46 from that at 352 cm⁻¹ (62% Mg and 38% N). The polar vibrations' mean frequency, weighted by what each adds and taken over inverse squares, is 281 cm⁻¹.", "The lowest optical vibration's kinetic energy is 78% Hf and 13% N, and the highest one's 97% N.", "The structure's symmetry forbids piezoelectricity.", "The remaining notes are on the crystal's structure and ground state.", "The crystal lies 49 meV per atom above another structure of this formula, one built by analogy with a form of MgZrN₂, in space group I4_1/amd."]}, "run_times": {"this_property": ["r²SCAN DFPT Γ-point phonons, permittivity and Born charges with their ground state (16 atoms, 72 k-points, further k-points of its own for the field's response): 2.0 min on 16 vCPUs (Intel Xeon)."]}}